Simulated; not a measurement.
{"formula": "BaPt2Al", "space_group": "R-3m", "property": "electric field gradients and quadrupole couplings", "method": {"name": "r²SCAN", "program": "dft", "known_error": "These runs use's own PAW data, which differ from the ground state's."}, "notes": ["The gradients are for atoms at rest. Vzz is the tensor's principal value of largest size. A coupling is the size of eQVzz/h, for the isotope's tabulated quadrupole moment Q (Stone, IAEA, INDC(NDS)-0833, 2021).", "Spin–orbit coupling is left out, which can move the gradients at and beside Pt. In our tests it moved some heavy elements' by next to nothing, and Bi's in Bi₂Se₃ by over half.", "We haven't compared a gradient at Pt with measurement, so the known error doesn't cover it."], "caution": "Some of these results are doubtful; see the notes after them.", "structure": {"cell": {"a": 4.344, "c": 17.267}, "sites": [["Ba", "3a", 0, 0, 0], ["Pt", "6c", 0, 0, 0.2002], ["Al", "3b", 0, 0, 0.5]], "relaxed_in": "r²SCAN", "starting_structure": "a calculated one from the Alexandria database"}, "values": {"sites": {"Ba": {"Vzz_1e21_V_per_m2": -15.5, "asymmetry": 0.0, "isotope": "137Ba", "quadrupole_coupling_size_MHz": 88.5, "highest_NQR_line_MHz": 44.2}, "Pt": {"Vzz_1e21_V_per_m2": 16.4, "asymmetry": 0.0, "Vzz_axis": "along c"}, "Al": {"Vzz_1e21_V_per_m2": 3.49, "asymmetry": 0.0, "isotope": "27Al", "quadrupole_coupling_size_MHz": 12.4, "highest_NQR_line_MHz": 3.71}}}, "ground_state": {"method": "r²SCAN", "program": "dft", "energy_above_hull_meV_per_atom": 38, "magnetic_order": "none"}, "notes_on_the_results": {"notes": ["By Löwdin's projections in the DFT code, Pt's d orbitals hold 9.14 electrons, and dxy + dx²−y² − (dxz + dyz)/2 − dz² is −0.10, with z along the axis of Vzz. These counts move charge from anions to cations, so they compare only between sites with like neighbours, and to about 0.03 electron. A positive imbalance makes Vzz more positive, but uneven p orbitals, which aren't counted, often outweigh it.", "The gradient at Pt is what is left of large parts that cancel.", "At Ba and Al, a coarser mesh of k-points may change the gradient by up to a quarter, or by 0.04 × 10²¹ V/m² where it is small.", "The remaining notes are on the crystal's structure and ground state.", "Another structure of this formula, one from Alexandria in space group Pmmn, lies 21 meV per atom below the crystal."]}, "run_times": {"this_property": ["r²SCAN single point with electric field gradients (4 atoms, 12,800 k-points): 3.1 min on 4 vCPUs (Intel Xeon).", "r²SCAN single point with electric field gradients on a coarser k-mesh as a check (4 atoms, 5,324 k-points): 49 s on 4 vCPUs (Intel Xeon).", "r²SCAN single point (4 atoms, 2,560 k-points): 41 s on 4 vCPUs (Intel Xeon).", "Together these used 18 vCPU-minutes."]}}